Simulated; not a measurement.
{"formula": "AgScF5", "space_group": "Immm", "property": "a calculation that gave no result", "of": {"calculation": "magnetocrystalline anisotropy", "settings": {"functional": "r2SCAN", "self-consistent": false}}, "method": {"name": "magnetocrystalline anisotropy, for the crystal as relaxed in r²SCAN", "program": "dft"}, "notes": ["The remaining notes are on the crystal's structure and ground state.", "r²SCAN can choose the wrong magnetic order, or give one to a crystal that really has none."], "caution": "The crystal's structure or ground state is in some doubt; see the notes after the results.", "structure": {"cell": {"a": 3.98, "b": 6.66, "c": 8.072}, "sites": [["Ag", "2a", 0, 0, 0], ["Sc", "2c", 0.5, 0.5, 0], ["F", "2d", 0.5, 0, 0.5], ["F", "4h", 0, 0.3018, 0.5], ["F", "4i", 0, 0, 0.2506]], "relaxed_in": "r²SCAN", "starting_structure": "a calculated one from the Alexandria database"}, "ground_state": {"method": "r²SCAN", "program": "dft", "energy_above_hull_meV_per_atom": 66, "magnetic_order": "antiferromagnetic"}, "notes_on_the_results": {"notes": ["The anisotropy is not settled, since second variation couldn't be solved, and self-consistent runs alone aren't made for an order of so low a symmetry. The finest k-mesh has 48 points, with a smearing of 0.05 eV.", "The remaining notes are on the crystal's structure and ground state.", "Without a U, the gap in r²SCAN of a compound with moments on an open d shell can be several times too narrow."]}, "run_times": {"this_calculation": ["r²SCAN single point with force-theorem magnetic anisotropy, stopped by an error (14 atoms, 48 k-points, spin-polarised): 19 s on 16 vCPUs (AMD EPYC).", "r²SCAN single point (14 atoms, 48 k-points, spin-polarised): 25 s on 4 vCPUs (Intel Xeon).", "pymatgen, Ewald sums of magnetic dipoles: 1 s on 4 vCPUs (AMD EPYC).", "Together these used 6.8 vCPU-minutes."]}}